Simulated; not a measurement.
{"formula": "RbLiSnS2", "space_group": "C2/m", "property": "refractive index and optical absorption", "method": {"name": "r²SCAN+rVV10 by independent particles, moved to HSE06's gap, without excitons, local fields, phonons or spin–orbit coupling", "program": "dft", "known_error": "In our tests on 54 crystals with direct gaps over 1.2 eV, it missed the refractive index measured below the gap by 3% on average, while Abbe numbers were about a quarter too high, and absorption near the edge was often only half the measured."}, "notes": ["Local fields would lower the index and the absorption most for light polarised perpendicular to its layers. In our tests on four layered semiconductors, that index less the one within the layers was 0.2 to 0.6 too high, so a large birefringence may be half the real one, and a small one many times too small or of the wrong sign.", "The onsets share the error of HSE06's gap. In our tests on 150 semiconductors to which it gave 1 to 4 eV, HSE06 missed the measured gap by 0.3 eV on average, and was up to about 1 eV too narrow in ionic ones.", "Coordinates of k are in the reciprocal axes of the conventional cell.", "The remaining notes are on the crystal's structure and ground state.", "The gap in r²SCAN+rVV10 is typically 20 to 30% too narrow, by our tests."], "caution": "The crystal's structure or ground state is in some doubt; see the notes after the results.", "structure": {"cell": {"a": 15.264, "b": 3.972, "c": 9.264, "beta": 107.07}, "sites": [["Rb", "4i", 0.1399, 0, 0.2545], ["Li", "4i", 0.2022, 0, 0.9082], ["Sn", "4i", 0.4343, 0, 0.3167], ["S", "4i", 0.1637, 0, 0.6321], ["S", "4i", 0.3653, 0, 1.0339]], "relaxed_in": "r²SCAN+rVV10", "starting_structure": "a calculated one from the Alexandria database"}, "values": {"refractive_index_at_long_wavelengths": 2.25, "electronic_permittivity": 5.05, "refractive_index_at_589_nm": 2.43, "refractive_index_at_589_nm_by_polarisation": {"at 7° from a": 2.25, "along b": 2.4, "nearly perpendicular to the ab plane": 2.62}, "birefringence_at_long_wavelengths": 0.265, "birefringence_at_589_nm": 0.366, "abbe_number": null, "onset_of_direct_absorption_at_1_per_μm_eV": 2.6, "onset_above_band_gap_eV": 0.54, "onset_of_direct_absorption_at_10_per_μm_eV": 3.19, "direct_absorption_at_589_nm_per_μm": 0, "efficiency_of_an_ideal_solar_cell_0.5_μm_thick_by_direct_absorption_percent": 9.3}, "ground_state": {"method": "r²SCAN+rVV10", "program": "dft", "energy_above_hull_meV_per_atom": 30, "magnetic_order": "none"}, "notes_on_the_results": {"notes": ["Every transition is moved up by 0.39 eV, which makes the least direct gap 2.38 eV, as in HSE06. The band gap in HSE06 is 2.06 eV, and without phonons nothing is absorbed between the two.", "The transition across r²SCAN+rVV10's least direct gap, at a point near k = (0.88, 0, −0.09), is weak: its Kane energy 2|p|²/m is 0.43 eV, as a mean over polarisations. The first transition at that point whose mean Kane energy is 1 eV or more lies 1.48 eV higher.", "Some polarisation reaches 1 per μm at 2.39 eV, and at 2.86 eV all of them do, a spread of 0.46 eV. The first polarisation lies nearly perpendicular to the bc plane and the last along b, 90° apart.", "Up to 9 eV, the mean ε₂, smoothed by 0.1 eV, has peaks of 8.6 at 4.1 eV and 6.9 at 6.2 eV.", "The mean index rises by 0.1821 from 656 to 486 nm, for an Abbe number of 7.9, which doesn't count, since the crystal absorbs at or near those wavelengths.", "Sunlight (AM1.5G) offers 13.2 mA/cm² above the band gap of 2.06 eV, of which a film 500 nm thick on a mirror, with no reflection at its front, absorbs 5.8 by direct transitions. With only the radiative loss of a perfect absorber with that gap, a film's efficiency would be 9.3%. With so indirect a gap a real film also absorbs with a phonon's help, as silicon does, and could be far more efficient.", "The remaining notes are on the crystal's structure and ground state.", "The crystal's relaxation moved far from the starting structure."]}, "run_times": {"this_property": ["HSE06 single point with band energies (10 atoms, 36 k-points, bands at 6 k-points): 13 s on 16 vCPUs (Intel Xeon).", "r²SCAN+rVV10 single point with independent-particle optics (10 atoms, 60 k-points, 87 bands, k·p interpolation between the k-points): 46 s on 4 vCPUs (Intel Xeon).", "r²SCAN+rVV10 single point with independent-particle optics (10 atoms, 60 k-points, 1 k-point for the optics, 19 empty bands): 34 s on 4 vCPUs (Intel Xeon).", "Together these used 8.8 vCPU-minutes."]}}